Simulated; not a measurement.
{"formula": "Li3GaGeO5", "space_group": "Pna2_1", "property": "elastic stiffness", "method": {"name": "r²SCAN, from the stresses under strains of about 1% with the atoms relaxed, at 0 K", "program": "dft", "known_error": "In our tests of r²SCAN on semiconductors and insulators without moments, the bulk modulus was typically 6% from the measured one (167 crystals), and the shear modulus 4%, mostly too high (57)."}, "notes": ["The constants are the independent ones, in Voigt's notation, with x along a and y in the plane of a and b.", "The first three moduli are a polycrystal's, as Hill's means of Reuss's and Voigt's bounds, and they give the sound speeds and the Debye temperature. The hydrostatic bulk modulus is a single crystal's, in the limit of zero pressure. The minimum conductivity is Cahill's estimate of what vibrations alone would carry in the same solid fully disordered, at high temperature, and isn't the crystal's.", "An elastically stable crystal can still have unstable vibrations.", "The remaining notes are on the crystal's structure and ground state.", "The gap in r²SCAN is typically 20 to 30% too narrow, by our tests."], "values": {"bulk_modulus_GPa": 84.2, "shear_modulus_GPa": 47.2, "young_modulus_GPa": 119, "poisson_ratio": 0.26, "elastically_stable": true, "elastic_constants_GPa": {"C11": 153, "C12": 58.2, "C13": 51.7, "C22": 134, "C23": 49.1, "C33": 155, "C44": 51.5, "C55": 46.3, "C66": 45.1}, "density_g_per_cm3": 3.81, "hydrostatic_bulk_modulus_GPa": 84.0, "bulk_modulus_bounds_GPa": [84.0, 84.4], "shear_modulus_bounds_GPa": [47.0, 47.4], "universal_anisotropy_index": 0.04, "bulk_over_shear_modulus": 1.78, "young_moduli_along_x_y_z_GPa": [121, 105, 130], "linear_compressibilities_along_x_y_z_per_TPa": [3.51, 4.54, 3.85], "longitudinal_sound_speed_km_per_s": 6.22, "transverse_sound_speed_km_per_s": 3.52, "mean_sound_speed_km_per_s": 3.92, "debye_temperature_K": 531, "minimum_lattice_thermal_conductivity_W_per_m_K": 1.5}, "structure": {"cell": {"a": 5.448, "b": 15.779, "c": 4.932}, "sites": [["Li", "4a", 0.161, 0.0045, 0], ["Li", "4a", 0.1705, 0.1969, 0.0028], ["Li", "4a", 0.1758, 0.5967, 0.0028], ["Ga", "4a", 0.1699, 0.7993, 0.0033], ["Ge", "4a", 0.1608, 0.4035, 0.9977], ["O", "4a", 0.1416, 0.6021, 0.3948], ["O", "4a", 0.1531, 0.2052, 0.4007], ["O", "4a", 0.1795, 0.9919, 0.3932], ["O", "4a", 0.1792, 0.3946, 0.3606], ["O", "4a", 0.183, 0.8089, 0.3808]], "relaxed_in": "r²SCAN", "starting_structure": "a calculated one from the Materials Project"}, "ground_state": {"method": "r²SCAN", "program": "dft", "energy_above_hull_meV_per_atom": 0, "magnetic_order": "none"}, "run_times": {"this_property": ["r²SCAN relaxation in a fixed cell for the elastic constants, 7 runs (40 atoms, 50 k-points): from 21 s (2 steps) to 41 s (6 steps) on 16 vCPUs (AMD EPYC), summing to 3.8 min."]}}